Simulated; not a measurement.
{"formula": "GaAsO4", "space_group": "I-4", "property": "band gap", "method": {"name": "HSE06, without phonons or spin–orbit coupling, but for the values that name the coupling", "program": "dft", "known_error": "In our tests on crystals other than halides to which it gave 4 to 6 eV, HSE06 missed 14 measured band gaps by 0.4 eV on average, nearly always too narrow, and 28 edges of absorption by as much, either way."}, "notes": ["Coordinates of k are in the reciprocal axes of the conventional cell."], "caution": "The crystal's structure or ground state is in some doubt; see the notes after the results.", "values": {"band_gap_eV": 5.69, "gap_type": "indirect", "valence_top_at": "zone-boundary point k = (0.5, 0, 0.5)", "conduction_bottom_at": "Γ", "least_direct_gap_eV": 6.03, "least_direct_gap_at": "Γ", "band_gap_with_spin_orbit_eV": 5.69}, "structure": {"cell": {"a": 5.077, "c": 7.533}, "sites": [["Ga", "2a", 0, 0, 0], ["As", "2c", 0, 0.5, 0.25], ["O", "8g", 0.1508, 0.2669, 0.1278]], "relaxed_in": "r²SCAN", "starting_structure": "a calculated one from the Alexandria database"}, "ground_state": {"method": "r²SCAN", "program": "dft", "energy_above_hull_meV_per_atom": 15, "band_gap_eV": 4.44, "magnetic_order": "none"}, "notes_on_the_results": {"notes": ["Spin–orbit coupling doesn't change the gap in r²SCAN on this structure, and so is taken not to change HSE06's.", "The remaining notes are on the crystal's structure and ground state.", "The crystal lies 15 meV per atom above another structure of this formula, a measured one (COD 1518033) in space group P3_121."]}, "run_times": {"this_property": ["HSE06 single point with band energies (6 atoms, 4×4×4 k-mesh, bands at 1 k-point): 8 s on 16 vCPUs (AMD EPYC).", "r²SCAN+SOC single point with band energies (6 atoms, 5×5×5 k-mesh, with a search for the band edges over many further k-points): 9 s on 16 vCPUs (AMD EPYC).", "Together these used 4.5 vCPU-minutes.", "Of these, the runs added for a study of the band edges with spin–orbit coupling (methods run: r²SCAN+SOC) used 2.4 vCPU-minutes.", "A calculation may also rest on runs that weren't added for it."]}}